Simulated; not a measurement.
{"formula": "C5H7Cl3N2O", "space_group": "P2_1/c", "property": "refractive index and optical absorption", "method": {"name": "r²SCAN+rVV10 by independent particles, moved to HSE06's gap, without excitons, local fields, phonons or spin–orbit coupling", "program": "dft", "known_error": "In our tests on three crystals of molecules or rare-gas atoms the refractive index was 6 to 9% too high, partly because their relaxed cells are denser than the measured ones."}, "notes": ["Local fields, which are strong in a molecule or a molecular ion, would lower the index most along its bonds, and can halve the birefringence, though they hardly changed a carbonate's.", "The onsets rest on HSE06's gap, which is too narrow in such crystals, and leave out excitons, which lower a real edge and so take back much of that error, or reverse it. In our two tests, that gap lay 0.3 and 0.4 eV above the measured edge of absorption.", "Coordinates of k are in the reciprocal axes of the conventional cell.", "The remaining notes are on the crystal's structure and ground state.", "In a crystal of molecules, the gap in r²SCAN+rVV10 was typically 35 to 45% narrower than by G₀W₀ in our tests."], "values": {"refractive_index_at_long_wavelengths": 1.77, "electronic_permittivity": 3.14, "refractive_index_at_589_nm": 1.83, "refractive_index_at_589_nm_by_polarisation": {"at 34° from c": 1.55, "along b": 1.94, "at 29° from a": 1.97}, "birefringence_at_long_wavelengths": 0.353, "birefringence_at_589_nm": 0.418, "abbe_number": 17, "onset_of_direct_absorption_at_1_per_μm_eV": 3.7, "onset_above_band_gap_eV": 0.28, "onset_of_direct_absorption_at_10_per_μm_eV": 3.75, "direct_absorption_at_589_nm_per_μm": 0, "efficiency_of_an_ideal_solar_cell_0.5_μm_thick_by_direct_absorption_percent": 0.7}, "structure": {"cell": {"a": 6.57, "b": 16.8, "c": 7.71, "beta": 94.55}, "sites": [["C", "4e", 0.0197, 0.0219, 0.2309], ["C", "4e", 0.0433, 0.1656, 0.2553], ["C", "4e", 0.1183, 0.0915, 0.199], ["C", "4e", 0.1564, 0.5238, 0.1773], ["C", "4e", 0.2272, 0.5949, 0.1209], ["H", "4e", 0.0793, 0.5343, 0.6869], ["H", "4e", 0.0568, 0.2148, 0.7707], ["H", "4e", 0.1835, 0.7166, 0.1183], ["H", "4e", 0.2558, 0.2426, 0.1628], ["H", "4e", 0.3614, 0.6022, 0.0501], ["H", "4e", 0.432, 0.7009, 0.8335], ["H", "4e", 0.4531, 0.7376, 0.4839], ["O", "4e", 0.4775, 0.2174, 0.5658], ["N", "4e", 0.1259, 0.6623, 0.1553], ["N", "4e", 0.1247, 0.2359, 0.2255], ["Cl", "4e", 0.2446, 0.6598, 0.6149], ["Cl", "4e", 0.2804, 0.0633, 0.6329], ["Cl", "4e", 0.334, 0.0919, 0.0876]], "relaxed_in": "r²SCAN+rVV10", "starting_structure": "a measured one from the Crystallography Open Database"}, "ground_state": {"method": "r²SCAN+rVV10", "program": "dft", "energy_above_hull_meV_per_atom": 178, "magnetic_order": "none"}, "notes_on_the_results": {"notes": ["Every transition is moved up by 0.78 eV, which makes the least direct gap 3.42 eV, as in HSE06. That is also its band gap.", "The transition across r²SCAN+rVV10's least direct gap, at a point near k = (0, 0, 0.43), is weak: its Kane energy 2|p|²/m is 0.01 eV, as a mean over polarisations. Several states lie at each end, and the Kane energy is summed over those at one end. The first transition at that point whose mean Kane energy is 1 eV or more lies 0.33 eV higher.", "Some polarisation reaches 1 per μm at 3.70 eV, and at 3.89 eV all of them do, a spread of 0.20 eV. The first polarisation lies along b and the last at 37° from c, 90° apart.", "Up to 10 eV, the mean ε₂, smoothed by 0.1 eV, has 5 peaks, of which the lowest in energy and the most prominent are 3.1 at 4.0 eV, 3.3 at 5.0 eV, 1.9 at 6.9 eV and 1.7 at 8.1 eV."]}, "run_times": {"this_property": ["HSE06 single point with band energies (72 atoms, 8 k-points, bands at 7 k-points): 46 s on 32 vCPUs (Intel Xeon).", "r²SCAN+rVV10 single point with independent-particle optics (72 atoms, 24 k-points, 12-point k-mesh for the optics, 320 bands, k·p interpolation between the k-points): 2.1 min on 16 vCPUs (Intel Xeon).", "r²SCAN+rVV10 single point with independent-particle optics (72 atoms, 24 k-points, 1 k-point for the optics, 106 empty bands): 30 s on 16 vCPUs (AMD EPYC).", "Together these used 67 vCPU-minutes."]}}